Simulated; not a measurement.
{"material": "amorphous SiO₂/largely crystalline HfO₂ with an oxide layer of 50% Dy and 50% W", "family": "dipole layers between amorphous silica and largely crystalline hafnia", "design": {"dopant": "Dy", "codopant": "W", "share": 50}, "added_cations_1e14_per_cm2": {"Dy": 3.63, "W": 3.63}, "method": "Learned potentials made this structure. NEP89 quenched the two films, and PET-MAD relaxed them, and then, with every mass set to 25 u, melted the middle of the stack at 5000 K, held it at 3200 K for 4.5 ps, cooled it to 1400 K in 9 ps and then to 100 K, and relaxed it. r²SCAN in our DFT code at 500 eV (PAW, Γ point, dipole correction) then relaxed it for up to 12 steps, towards 0.12 eV/Å. Atoms tagged 0 stayed where the potentials put them, and those tagged 2 moved as one body. The undoped stacks' and crystalline oxides' values were calculated beforehand in our DFT code, with the same PAW files. A threshold shift is the vacuum step of a blank, which is the same stack with a layer of HfO₂, less this stack's. The learned potential is poor for open 4f shells, so it melted Y in place of Dy, and only the DFT relaxation tells the two apart. There Dy is trivalent, with its 4f electrons held in the core, so their levels are left out of the gap.", "check_against_measurements": "This method missed its check: for six elements, differences between mean shifts were 0.32 V off, where 0.25 was allowed and predicting no change gives 0.44. That supports a large change's direction, and not its size. The other quantities are unchecked. Measured with Dy alone, in other stacks: about −0.25 V from a 1 nm cap, of which an unknown share reached the interface (Van Elshocht et al., Journal of Vacuum Science and Technology B 27, 209, 2009). No measured shift was compared for W.", "limits": "There is no silicon channel, gate metal or fixed charge, and the layer was put at the interface by hand. The potentials have no explicit long-range electrostatics. PET-MAD's energies favour large dipoles more than r²SCAN's do, so it probably exaggerates differences between layers. The slab's free faces can set its gap. The melt's height is fixed by an assumed volume for each oxide, which the added thickness mostly repeats.", "note": "This is one small glass. Its step scatters from glass to glass by 0.6 to 1.2 V, depending on the layer, so only the mean of many is a prediction. A state's shares are as our DFT code divides it among the atoms, and another division would give other shares.", "caution": "Some of these results are doubtful; see the notes after them.", "zero_of_the_shifts": "The blank only adds HfO₂ to HfO₂, which should shift nothing, yet its vacuum step lies 0.26 ± 0.05 V from that of the stack with no layer, for an unknown cause. So the zero of these shifts is unsure by about that much, and those from the blank were mostly more negative than the measured ones.", "threshold_shift_of_all_cells_V": {"mean": -0.297, "standard_error": 0.073, "cells": 128, "mean_from_the_stack_with_no_layer": -0.032}, "r2SCAN": {"vacuum_step_hafnia_less_silica_eV": -1.423, "slab_gap_eV": 3.561, "highest_filled_state_shares": {"O": 0.95, "Si": 0.0, "Hf": 0.05, "W": 0.0, "Dy": 0.0}, "lowest_empty_state_shares": {"O": 0.39, "Si": 0.0, "Hf": 0.02, "W": 0.55, "Dy": 0.04}, "threshold_shift_V": -0.039, "largest_force_left_eV_per_angstrom": 0.119, "dopants": {"Dy": {"effective_coordination_number": 5.35, "oxygen_bond_angstrom": 2.221, "share_of_its_oxygens_on_Si": 0.3, "share_of_its_oxygens_on_Hf": 0.25}, "W": {"effective_coordination_number": 4.63, "oxygen_bond_angstrom": 1.842, "share_of_its_oxygens_on_Si": 0.1, "share_of_its_oxygens_on_Hf": 0.4}}, "Si_O_Si_bridges": 45, "oxygens_on_one_Si": 6, "O_O_bonds": 0}, "structure_from_the_learned_potentials": {"cell_angstrom": [10.5, 10.5, 30.0], "elements": "O Si O O O O O O O O O O O Si Si Si O O Si Si O O O O Si Si O Si Si O Si O Si O O O O Si O Si Si O O O Si O O O O O Si O O O O O O O Si O Si O Si O O Si Si Si Si O O O Hf O O Hf Hf O O O O O O O O O O O O Hf O O O Hf O Hf O O O O O O Hf O Hf O O Hf Hf Hf O O Hf O O O Hf Hf O O O O Hf O Hf Hf O Hf O Hf O Hf O O Hf Hf O O O Hf O O O Hf O O O O O O W O O W Dy Dy O O O W O O O Dy O O O O W Dy", "tags": "01100111000100001100110111110001100100111000001010010110000111100011001111121122222111212221111211212221112211212222112211212122112221122211121211111111111111111111111111", "positions_angstrom": [[9.02, 7.674, 6.12], [9.066, 8.156, 12.166], [1.116, 9.354, 14.977], [6.569, 7.898, 8.73], [5.704, 0.952, 7.772], [10.482, 8.86, 12.559], [4.987, 6.774, 16.251], [2.658, 1.53, 9.984], [7.184, 9.766, 6.182], [5.627, 4.313, 5.554], [6.888, 3.154, 7.439], [1.39, 3.73, 10.533], [9.786, 10.264, 6.08], [10.114, 6.482, 6.458], [3.222, 9.884, 6.4], [6.782, 3.162, 5.81], [9.093, 6.723, 12.934], [0.976, 6.938, 14.078], [4.653, 4.762, 6.82], [9.652, 3.538, 6.094], [5.682, 5.742, 10.356], [2.66, 8.608, 12.93], [3.261, 10.345, 7.952], [5.94, 2.966, 9.808], [5.345, 5.41, 13.5], [2.082, 7.74, 9.853], [1.756, 9.365, 9.764], [10.318, 5.934, 13.628], [9.175, 4.836, 8.716], [6.327, 1.685, 5.32], [5.993, 0.391, 6.248], [7.011, 9.852, 10.392], [1.199, 8.512, 13.646], [0.166, 2.249, 5.953], [3.303, 5.57, 6.395], [0.389, 4.881, 12.559], [5.41, 5.811, 7.786], [2.508, 6.942, 6.812], [3.499, 7.648, 10.638], [5.341, 4.194, 10.771], [7.795, 8.767, 9.463], [2.224, 7.022, 8.405], [3.272, 8.268, 6.32], [9.987, 6.098, 8.05], [8.67, 9.215, 6.61], [1.891, 0.118, 5.779], [8.768, 8.004, 10.56], [4.352, 3.371, 7.656], [5.22, 8.865, 12.204], [10.084, 5.055, 5.648], [0.534, 0.724, 6.482], [9.694, 4.712, 10.222], [1.067, 7.062, 6.101], [2.874, 2.457, 12.489], [5.644, 4.2, 12.387], [8.748, 9.251, 8.232], [8.274, 3.358, 5.239], [9.363, 3.619, 7.678], [5.638, 2.512, 8.245], [3.784, 3.96, 10.533], [6.555, 9.772, 11.966], [6.625, 6.179, 14.017], [0.591, 5.058, 10.946], [4.597, 10.316, 5.68], [0.81, 0.624, 8.112], [6.348, 6.304, 8.985], [2.679, 2.865, 10.966], [3.915, 7.893, 12.178], [2.168, 0.381, 9.002], [7.698, 5.417, 8.98], [7.749, 8.917, 12.787], [1.108, 6.604, 10.645], [0.224, 7.521, 19.646], [7.35, 8.828, 21.109], [6.985, 6.086, 20.42], [1.963, 0.734, 24.329], [2.036, 10.313, 20.563], [1.829, 6.361, 19.102], [3.712, 7.133, 24.76], [3.712, 9.94, 24.701], [7.211, 9.942, 24.709], [7.214, 1.884, 24.759], [3.713, 4.691, 24.706], [4.822, 1.104, 17.957], [7.196, 3.641, 21.095], [3.619, 8.861, 21.052], [8.953, 4.737, 22.753], [1.845, 8.877, 19.081], [8.962, 7.459, 22.945], [8.962, 0.737, 24.331], [5.461, 9.985, 22.747], [5.577, 9.792, 15.353], [8.1, 9.819, 15.558], [5.555, 10.034, 20.548], [0.211, 8.875, 21.144], [1.963, 5.985, 24.333], [5.501, 3.249, 19.242], [3.629, 3.554, 20.979], [8.952, 9.986, 22.747], [1.148, 2.993, 14.78], [7.211, 4.693, 24.714], [5.462, 4.737, 22.752], [5.464, 0.736, 24.333], [0.292, 0.892, 20.831], [5.378, 4.827, 20.584], [3.742, 3.669, 17.1], [3.713, 1.881, 24.759], [0.214, 3.322, 23.233], [0.19, 2.39, 19.36], [1.916, 4.944, 20.656], [1.96, 4.733, 22.751], [7.085, 0.979, 20.871], [3.715, 8.571, 23.23], [1.964, 2.206, 22.941], [5.463, 7.458, 22.948], [1.96, 9.982, 22.746], [3.569, 7.479, 19.446], [8.853, 5.027, 20.634], [0.211, 9.941, 24.699], [0.214, 7.133, 24.759], [3.904, 0.814, 20.397], [1.871, 1.107, 18.809], [0.213, 8.57, 23.229], [9.81, 5.135, 14.99], [7.213, 3.327, 23.236], [8.962, 10.304, 20.679], [7.214, 7.135, 24.761], [3.714, 3.322, 23.233], [0.185, 3.586, 21.056], [7.314, 2.317, 19.356], [0.215, 1.882, 24.758], [8.962, 5.987, 24.336], [5.465, 2.209, 22.947], [9.216, 8.98, 19.102], [7.408, 7.784, 19.252], [5.464, 5.986, 24.337], [8.963, 2.21, 22.945], [0.212, 4.691, 24.704], [5.396, 8.275, 19.376], [3.569, 2.47, 19.05], [3.698, 6.132, 20.92], [1.963, 7.456, 22.943], [9.994, 10.464, 17.158], [7.212, 8.576, 23.233], [6.49, 0.688, 12.658], [10.357, 2.957, 17.21], [0.181, 6.096, 21.053], [6.598, 4.512, 16.906], [5.128, 1.766, 15.269], [7.602, 8.166, 17.264], [8.255, 10.136, 17.375], [4.602, 4.631, 14.778], [4.254, 6.476, 12.894], [4.443, 0.305, 16.394], [6.71, 7.896, 15.252], [3.367, 2.79, 14.519], [6.967, 10.018, 18.874], [4.702, 5.731, 18.649], [7.446, 1.271, 17.109], [4.973, 5.068, 16.854], [9.071, 6.464, 19.131], [8.897, 2.381, 14.756], [8.874, 3.616, 19.211], [1.543, 9.98, 16.937], [9.014, 1.132, 19.126], [2.81, 0.964, 15.876], [1.862, 3.622, 19.124], [3.662, 9.314, 17.113], [10.13, 3.373, 15.513], [7.066, 1.081, 14.654]]}, "structure_after_r2SCAN": {"cell_angstrom": [10.5, 10.5, 30.0], "elements": "O Si O O O O O O O O O O O Si Si Si O O Si Si O O O O Si Si O Si Si O Si O Si O O O O Si O Si Si O O O Si O O O O O Si O O O O O O O Si O Si O Si O O Si Si Si Si O O O Hf O O Hf Hf O O O O O O O O O O O O Hf O O O Hf O Hf O O O O O O Hf O Hf O O Hf Hf Hf O O Hf O O O Hf Hf O O O O Hf O Hf Hf O Hf O Hf O Hf O O Hf Hf O O O Hf O O O Hf O O O O O O W O O W Dy Dy O O O W O O O Dy O O O O W Dy", "tags": "01100111000100001100110111110001100100111000001010010110000111100011001111121122222111212221111211212221112211212222112211212122112221122211121211111111111111111111111111", "positions_angstrom": [[9.02, 7.674, 6.12], [9.063, 8.415, 12.106], [1.154, 9.773, 14.656], [6.569, 7.898, 8.73], [5.704, 0.952, 7.772], [10.53, 9.064, 12.333], [5.096, 6.906, 15.938], [2.606, 1.574, 9.961], [7.184, 9.766, 6.182], [5.627, 4.313, 5.554], [6.888, 3.154, 7.439], [1.375, 3.798, 10.752], [9.786, 10.264, 6.08], [10.114, 6.482, 6.458], [3.222, 9.884, 6.4], [6.782, 3.162, 5.81], [9.034, 7.129, 13.106], [0.988, 7.247, 14.023], [4.653, 4.762, 6.82], [9.652, 3.538, 6.094], [5.673, 5.742, 10.344], [2.707, 8.736, 12.749], [3.261, 10.345, 7.952], [5.943, 2.956, 9.8], [5.327, 5.48, 13.344], [2.101, 7.773, 9.824], [1.756, 9.387, 9.762], [10.283, 6.267, 13.654], [9.175, 4.836, 8.716], [6.327, 1.685, 5.32], [5.993, 0.391, 6.248], [6.941, 9.946, 10.246], [1.241, 8.778, 13.445], [0.166, 2.249, 5.953], [3.303, 5.57, 6.395], [0.214, 5.16, 12.581], [5.41, 5.811, 7.786], [2.508, 6.942, 6.812], [3.57, 7.708, 10.514], [5.314, 4.186, 10.719], [7.759, 8.803, 9.426], [2.224, 7.022, 8.405], [3.272, 8.268, 6.32], [9.987, 6.098, 8.05], [8.67, 9.215, 6.61], [1.891, 0.118, 5.779], [8.71, 8.073, 10.553], [4.352, 3.371, 7.656], [5.312, 8.817, 12.169], [10.084, 5.055, 5.648], [0.534, 0.724, 6.482], [9.717, 4.734, 10.212], [1.067, 7.062, 6.101], [2.96, 2.464, 12.471], [5.606, 4.192, 12.329], [8.748, 9.251, 8.232], [8.274, 3.358, 5.239], [9.363, 3.619, 7.678], [5.638, 2.512, 8.245], [3.76, 3.968, 10.441], [6.473, 9.922, 11.807], [6.619, 6.273, 13.757], [0.566, 5.154, 10.986], [4.597, 10.316, 5.68], [0.81, 0.624, 8.112], [6.348, 6.304, 8.985], [2.682, 2.885, 10.973], [3.939, 7.939, 12.06], [2.168, 0.381, 9.002], [7.698, 5.417, 8.98], [7.768, 9.262, 12.643], [1.137, 6.672, 10.656], [-0.137, 7.835, 19.251], [6.978, 9.19, 20.688], [6.626, 6.428, 20.047], [1.574, 1.093, 23.92], [1.616, 10.62, 20.212], [1.472, 6.684, 18.696], [3.323, 7.492, 24.352], [3.323, 10.299, 24.293], [6.822, 10.3, 24.3], [6.825, 2.242, 24.351], [3.324, 5.049, 24.298], [4.737, 1.229, 18.044], [6.851, 3.979, 20.674], [3.219, 9.196, 20.629], [8.563, 5.096, 22.344], [1.465, 9.192, 18.691], [8.572, 7.817, 22.537], [8.572, 1.095, 23.923], [5.072, 10.344, 22.339], [5.418, 9.955, 15.25], [7.965, 10.133, 15.159], [5.161, 10.433, 20.054], [-0.157, 9.206, 20.744], [1.574, 6.344, 23.925], [5.085, 3.591, 18.948], [3.235, 3.914, 20.623], [8.562, 10.344, 22.339], [0.969, 3.085, 14.516], [6.821, 5.051, 24.306], [5.072, 5.095, 22.344], [5.074, 1.094, 23.924], [-0.123, 1.227, 20.468], [5.018, 5.205, 20.22], [3.494, 3.93, 16.786], [3.323, 2.24, 24.35], [-0.176, 3.68, 22.825], [-0.182, 2.691, 19.011], [1.549, 5.299, 20.252], [1.571, 5.091, 22.342], [6.663, 1.322, 20.329], [3.325, 8.929, 22.822], [1.574, 2.565, 22.533], [5.074, 7.816, 22.539], [1.571, 10.34, 22.337], [3.205, 7.846, 19.032], [8.489, 5.348, 20.23], [-0.179, 10.299, 24.29], [-0.176, 7.492, 24.35], [3.432, 1.186, 20.194], [1.522, 1.407, 18.485], [-0.176, 8.928, 22.821], [9.821, 5.443, 15.004], [6.823, 3.685, 22.828], [8.544, 10.636, 20.266], [6.825, 7.493, 24.353], [3.324, 3.68, 22.824], [-0.202, 3.936, 20.666], [6.934, 2.712, 18.832], [-0.175, 2.24, 24.35], [8.572, 6.346, 23.928], [5.076, 2.567, 22.539], [8.91, 9.316, 18.705], [7.048, 8.099, 18.831], [5.074, 6.345, 23.928], [8.574, 2.568, 22.536], [-0.178, 5.05, 24.296], [5.052, 8.579, 19.03], [3.205, 2.77, 18.82], [3.323, 6.481, 20.514], [1.573, 7.814, 22.535], [9.801, 10.764, 16.811], [6.823, 8.934, 22.825], [6.193, 0.834, 12.431], [10.051, 3.116, 16.874], [-0.179, 6.438, 20.665], [6.415, 4.546, 16.896], [5.007, 1.946, 15.213], [7.492, 8.421, 16.831], [8.069, 10.389, 16.996], [4.587, 4.746, 14.635], [4.177, 6.502, 12.767], [4.425, 0.489, 16.366], [6.677, 8.142, 14.822], [3.23, 2.975, 14.512], [6.699, 10.181, 18.39], [4.375, 6.055, 18.284], [7.171, 1.503, 16.716], [4.847, 5.251, 16.618], [8.71, 6.784, 18.752], [8.649, 2.779, 14.357], [8.545, 3.944, 18.794], [1.371, 10.312, 16.682], [8.631, 1.453, 18.712], [2.799, 1.24, 15.899], [1.506, 3.922, 18.761], [3.493, 9.536, 17.001], [9.959, 3.598, 15.2], [6.898, 1.39, 14.365]]}, "notes_on_the_results": {"known_limit": "Where our DFT code holds a lanthanide's 4f shell in the core, it uses pslibrary's PAW files with an added f projector. That projector was set by agreement with VASP, so a repeat in VASP isn't wholly independent. "}, "run_times": ["melt and quench of 2 cells with the learned potential PET-MAD, 64 runs (170 atoms): 2,054 to 5,430 s each on 4 vCPUs (AMD EPYC, Intel Xeon).", "r²SCAN relaxation in our DFT code, 128 runs (170 atoms): 115 to 960 s each on 16 vCPUs (AMD EPYC, Intel Xeon).", "HSE06 single point in our DFT code, 4 runs (170 atoms): 704 to 1,156 s each on 16 vCPUs (AMD EPYC, Intel Xeon)."]}